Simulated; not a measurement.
{"material": "amorphous Mo₇₂Ti₁₆Nb₁₂", "nominal_atomic_percent": {"Mo": 72.0, "Nb": 12.0, "Ti": 16.0}, "how_its_cells_were_made": "The learned potential PET-MAD-S 1.6 cooled 6 melts of about 100 atoms (starting temperature 2100 to 2500 K) at 17 to 180 K/ps, with its pressure corrected to DFT's, to 45% of their starting temperature, and then to 300 K in a few ps. VASP, in r²SCAN at one k-point, without spin, then relaxed each glass's atoms and volume at 0 K. So fast a quench leaves more disorder than a real glass has, and the composition may really crystallise or unmix.", "cell": "Number 3 of 6. One cell's values scatter about the glass's.", "atoms_in_the_cell": {"Mo": 72, "Nb": 12, "Ti": 16}, "structure": {"method": "A learned potential's quench, relaxed in r²SCAN by VASP.", "cubic_cell_side_angstrom": 11.815, "positions_angstrom": {"Mo": [[0.11, 8.75, 7.7], [9.47, 4.82, 6.72], [7.45, 9.81, 6.7], [7.55, 2.3, 2.28], [8.44, 7.09, 3.53], [3.36, 0.88, 7.95], [9.2, 0.85, 0.56], [5.84, 1.71, 9.35], [6.56, 8.98, 2.53], [5.79, 10.69, 4.49], [4.33, 6.01, 8.28], [1.5, 0.01, 10.41], [6.7, 1.71, 4.88], [8.91, 3.95, 9.22], [8.19, 5.74, 10.87], [0.89, 5.01, 1.75], [0.78, 10.95, 1.51], [4.83, 1.13, 2.72], [5.75, 6.72, 10.43], [4.04, 1.06, 5.17], [10.17, 2.3, 7.64], [0.32, 3.12, 3.43], [2.94, 3.83, 4.17], [7.51, 2.77, 7.25], [3.36, 7.93, 9.97], [11.29, 1.08, 5.5], [5.58, 9.33, 11.29], [4.36, 7.57, 0.97], [10.89, 2.2, 10.42], [8.73, 0.28, 7.08], [10.98, 7.92, 3.83], [3.53, 5.22, 11.32], [2.08, 2.28, 6.04], [8.78, 0.0, 4.56], [3.4, 5.76, 2.45], [2.36, 9.93, 8.49], [4.54, 5.71, 5.24], [4.08, 10.08, 6.35], [4.56, 10.28, 1.74], [1.49, 6.82, 0.03], [1.44, 6.29, 9.2], [5.4, 3.64, 3.28], [3.21, 2.09, 10.63], [3.06, 3.69, 8.82], [1.7, 1.1, 3.35], [7.73, 8.1, 9.47], [10.84, 11.03, 11.27], [6.96, 10.77, 9.27], [0.45, 9.0, 10.11], [4.21, 11.13, 9.81], [11.62, 10.45, 3.86], [1.15, 3.86, 10.93], [11.78, 3.84, 5.92], [10.32, 3.38, 1.47], [5.34, 8.81, 8.32], [10.67, 5.06, 11.1], [10.46, 10.11, 6.08], [9.53, 9.77, 8.8], [11.71, 8.58, 1.15], [5.84, 5.0, 0.84], [8.47, 9.4, 4.33], [8.18, 3.14, 11.61], [11.34, 11.51, 8.48], [11.71, 4.41, 8.53], [5.98, 6.39, 3.04], [8.16, 10.17, 11.48], [10.32, 6.48, 1.5], [7.36, 11.55, 2.43], [2.91, 3.23, 1.55], [11.77, 6.53, 6.47], [3.02, 7.58, 6.88], [1.6, 6.27, 4.48]], "Nb": [[1.48, 8.91, 5.33], [6.15, 7.68, 5.7], [5.87, 4.12, 9.77], [2.29, 4.97, 6.75], [2.52, 9.65, 11.77], [7.14, 5.81, 7.81], [5.77, 0.23, 7.18], [9.37, 2.73, 4.64], [9.2, 7.47, 6.32], [6.29, 0.34, 0.01], [8.74, 0.8, 9.72], [4.03, 8.21, 4.03]], "Ti": [[2.91, 10.78, 3.68], [1.43, 11.45, 6.22], [7.5, 7.47, 0.75], [10.49, 5.32, 4.02], [1.89, 8.25, 2.5], [8.22, 4.85, 2.15], [3.18, 0.53, 0.8], [10.55, 0.8, 2.68], [10.18, 6.65, 8.81], [4.97, 3.37, 6.66], [9.49, 9.74, 1.89], [0.98, 1.92, 8.5], [5.34, 2.65, 0.41], [0.56, 1.76, 0.79], [7.29, 4.74, 5.06], [9.93, 8.13, 11.13]]}}, "density": {"method": "The volume that VASP's r²SCAN gave after the learned potential's quench.", "known_error": "Against 31 measured amorphous metals it was 3% high on average, and its root-mean-square error in a change was 9%.", "g_per_cm3": 8.85}, "resistivity": {"method": "Calculated by the Kubo–Greenwood formula, in r²SCAN without spin, by our plane-wave PAW DFT code, at 500 eV on a shifted 3×3×3 mesh. The formula's delta function is broadened to a half-width of 0.1 eV at 1/e of its height. The conductivity is averaged over the axes. The structure is VASP's relaxed one, with no thermal motion, so the temperature enters only by the Fermi function. Spin–orbit coupling, localisation beyond the cell, and a real sample's impurities, voids and surfaces are left out.", "known_error": "It narrowly missed our bar on 93 measured amorphous metals with under 40% of Mn, Fe and Co. It was about 10% low on average, and the root-mean-square error of the logarithm was 26% (32% among films), against 53% for one constant. By a split made afterwards, the 71 that are based on transition metals give 21% against 28%, with 83% of clearly different pairs in the right order, where our bar is 85%. All ten that measure over 300 µΩ cm came out at 0.4 to 0.7 of that. Only one of the 93 held nitrogen, and none was a boride or phosphide of an early transition metal.", "at_300_k_microohm_cm": 113.0, "at_other_broadenings_microohm_cm": {"0.05 eV": 118.0, "0.2 eV": 108.0, "0.4 eV": 107.0}, "notes_on_the_results": {"cautions": ["Among the checked alloys that were calculated at 100 to 200 µΩ cm, one constant did as well as this method (22%), so a small difference from another such alloy may not be real."]}}, "density_of_states": {"method": "Our sums over the same levels, in r²SCAN without spin, by our plane-wave PAW DFT code, each broadened by exp(−x²/s²) with s = 0.15 eV, and counting both spins.", "known_error": "It wasn't checked against measurements. A measured Sommerfeld coefficient is larger than the bare one, by the electrons' coupling to vibrations and spins.", "at_the_fermi_level_per_ev_and_atom": 0.89}, "run_times": ["r²SCAN ground state and Kubo–Greenwood sums in our DFT code (100 atoms): 383 s on 16 vCPUs (AMD EPYC)."]}